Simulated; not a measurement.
{"formula": "Y2Ni2Sn", "space_group": "P4/mbm", "property": "electric field gradients and quadrupole couplings", "method": {"name": "r²SCAN", "program": "our DFT code", "known_error": "In our tests on 74 crystals, 83 quadrupole couplings of various elements lay typically 10% from the measured ones, and within 25% four times in five, though small ones can be far off."}, "notes": ["The gradients are for atoms at rest. Vzz is the tensor's principal value of largest size. A coupling is the size of eQVzz/h, for the isotope's tabulated quadrupole moment Q (Stone, IAEA, INDC(NDS)-0833, 2021).", "Spin–orbit coupling is left out, which can move the gradients at and beside Sn. In our tests it moved some heavy elements' by next to nothing, and Bi's in Bi₂Se₃ by over half.", "The gradient at Ni is less sure than the known error says. In our repeats of gradients over 0.3 × 10²¹ V/m² that passed our other checks, our DFT code's and VASP's sizes differed by over a quarter at 17 of 48 sites of Ni and 12 of 44 of Ir, against 4% of all others."], "caution": "Some of these results are doubtful; see the notes after them.", "structure": {"cell": {"a": 7.329, "c": 3.681}, "sites": [["Y", "4g", 0.1762, 0.6762, 0], ["Ni", "4h", 0.3818, 0.8818, 0.5], ["Sn", "2b", 0, 0, 0.5]], "relaxed_in": "r²SCAN", "starting_structure": "a calculated one from the Open Quantum Materials Database"}, "values": {"sites": {"Y": {"Vzz_1e21_V_per_m2": 4.83, "asymmetry": 0.09}, "Ni": {"Vzz_1e21_V_per_m2": 8.03, "asymmetry": 0.24, "Vzz_axis": "along c", "isotope": "61Ni", "quadrupole_coupling_size_MHz": 31.5, "highest_NQR_line_MHz": 15.9}, "Sn": {"Vzz_1e21_V_per_m2": 9.66, "asymmetry": 0.0}}}, "ground_state": {"method": "r²SCAN", "program": "our DFT code", "energy_above_hull_meV_per_atom": 37, "magnetic_order": "none"}, "notes_on_the_results": {"notes": ["By Löwdin's projections, Ni's d orbitals hold 8.93 electrons, and dxy + dx²−y² − (dxz + dyz)/2 − dz² is +0.08, with z along the axis of Vzz. These counts move charge from anions to cations, so they compare only between sites with like neighbours, and to about 0.03 electron. A positive imbalance makes Vzz more positive, but uneven p orbitals, which aren't counted, often outweigh it.", "At Y and Sn, a coarser mesh of k-points may change the gradient by up to a quarter, or by 0.04 × 10²¹ V/m² where it is small.", "The remaining notes are on the crystal's structure and ground state.", "Another structure of this formula, one from the Materials Project in space group Immm, lies 18 meV per atom below the crystal."]}, "run_times": {"this_property": ["Our DFT code, r²SCAN single point with electric field gradients (10 atoms, 1,920 k-points): 29 s on 16 vCPUs (Intel Xeon).", "Our DFT code, r²SCAN single point with electric field gradients (10 atoms, 864 k-points): 25 s on 4 vCPUs (AMD EPYC).", "Our DFT code, r²SCAN single point (10 atoms, 448 k-points): 60 s on 4 vCPUs (Intel Xeon).", "Together these used 13 vCPU-minutes."]}}